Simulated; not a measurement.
{"formula": "V2Co3Al", "space_group": "Cmmm", "property": "relaxed structure and formation energy", "method": {"name": "r²SCAN", "program": "dft", "known_error": "On magnetic metals in our tests, it missed measured formation enthalpies by 0.08 eV per atom and volumes by 2% on average. Its competing phases and elements may have used any of our builds. Put on one zero, their energies agreed within 0.13 meV per atom in nine of ten, but about one magnetic run in fifty ended in another state."}, "notes": ["A learned potential took the relaxation's first steps, and DFT finished it. No distortion of lower symmetry was looked for, except any that an order of spins or orbitals brings, so the crystal may be unstable against one.", "The hull is built from a list of measured and predicted phases of these elements, in the same method. Most of those were relaxed by a learned potential and then loosely by DFT, which in a few left the potential's cell as it was.", "In our tests the cohesive energies of 22 transition metals missed by 0.4 eV per atom on average, and a compound carries its elements' errors in proportion.", "The states at the Fermi level are averaged over about 0.1 eV.", "A label such as Co1 counts that element's sites, in the structure's order.", "The formation energy is relative to bcc V, ferromagnetic fcc Co (lower in r²SCAN than its usual form) and fcc Al.", "Our list of phases has no other structure of this formula, so none was compared.", "r²SCAN puts the magnetic metals Cr, Fe and Co too low in energy beside many of their compounds, so one that has been made can seem unstable, most of all where that element is among its competing phases. In our tests, the formation energies of CoSb, Co₂P, Zr₂Co, HfCo₂, FeGe, FeSi and Cr₃Si lay about 0.1 to 0.2 eV per atom above measured ones, but those of Pt's alloys with Cr or Fe (CrPt₃, FePt, FePt₃ and Fe₃Pt) lay about as far below.", "r²SCAN can give a metal moments that are too large, or that the real one lacks, and can choose the wrong order."], "structure": {"cell": {"a": 4.088, "b": 12.132, "c": 2.867}, "sites": [["V", "4i", 0, 0.3343, 0], ["Co", "2c", 0.5, 0, 0.5], ["Co", "4j", 0, 0.1705, 0.5], ["Al", "2a", 0, 0, 0]], "relaxed_in": "r²SCAN", "before_relaxation": {"source": "a calculated one from the Alexandria database", "space_group": "Cmmm", "cell": {"a": 4.114, "b": 12.281, "c": 2.854}, "sites": [["V", "4i", 0, 0.3338, 0], ["Co", "2c", 0.5, 0, 0.5], ["Co", "4j", 0, 0.1692, 0.5], ["Al", "2a", 0, 0, 0]]}}, "values": {"formation_energy_eV_per_atom": -0.289, "energy_above_hull_meV_per_atom": 55, "cohesive_energy_eV_per_atom": 4.81, "band_gap_eV": 0.0, "states_at_fermi_level_per_eV_per_atom": 0.46, "unenhanced_sommerfeld_coefficient_mJ_per_K2_per_mol_of_atoms": 1.09, "density_g_per_cm3": 7.14, "volume_Å3_per_atom": 11.85, "magnetic_order": "ferromagnetic", "kind_of_order_is_decided_in_this_method": true, "net_moment_μB_per_formula_unit": 4.0, "dimensions_of_bonding": 3, "is_polar": false, "nearest_neighbours_Å": {"V–Co": 2.45, "Co–Al": 2.5}, "neighbours": {"V": "8 Co (2 at 2.45, 2 at 2.47 and 4 at 2.50 Å), 2 Al at 2.87 Å and 4 V (2 at 2.87 and 2 at 2.89 Å)", "Co1": "4 V at 2.47 Å, 4 Al at 2.50 Å and 6 Co (2 at 2.87 and 4 at 2.91 Å)", "Co2": "6 V (2 at 2.45 and 4 at 2.50 Å), 2 Al at 2.52 Å and 6 Co (2 at 2.81, 2 at 2.87 and 2 at 2.91 Å)", "Al": "8 Co (4 at 2.50 and 4 at 2.52 Å), 4 V at 2.87 Å and 2 Al at 2.87 Å"}, "lowest_mixture_of_other_formulas": [{"formula": "Co2VAl", "space_group": "Fm-3m", "share_of_atoms": 0.667, "formation_energy_eV_per_atom": -0.439, "structure_is_from": "the Materials Project"}, {"formula": "VCo", "space_group": "Pm-3m", "share_of_atoms": 0.333, "formation_energy_eV_per_atom": -0.155, "structure_is_from": "the Materials Project"}], "energy_above_that_mixture_meV_per_atom": 55}, "run_times": {"relaxation_and_ground_state": ["The learned potential PET-OMat, first guess at the structure, which DFT may not use (6 atoms): 9 s on 4 vCPUs (AMD EPYC).", "r²SCAN single point, 9 runs (6 atoms): from 10 s (120 k-points, spin-polarised) to 35 s (1,188 k-points, spin-polarised) on 4 vCPUs, summing to 3.0 min.", "r²SCAN single point, 16 runs (spin-polarised): from 6 s (12 atoms, 320 k-points, light settings) to 25 s (12 atoms, 576 k-points) on 16 vCPUs, summing to 3.2 min.", "r²SCAN relaxation, 6 runs (spin-polarised): from 11 s (6 atoms, 486 k-points, 5 steps) to 29 s (12 atoms, 280 k-points, 5 steps) on 16 vCPUs, summing to 2.0 min.", "r²SCAN single point with band energies (6 atoms, 1,188 k-points, bands at 472 k-points, spin-polarised): 28 s on 16 vCPUs (Intel Xeon).", "r²SCAN single point with band energies, 2 runs (6 atoms, 1,188 k-points, spin-polarised): 34 s (bands at 31 k-points) and 36 s (bands at 20 k-points) on 4 vCPUs (Intel Xeon).", "Together these used 1.8 vCPU-hours."]}}